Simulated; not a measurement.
{"what": "The passage of one Cs atom through monolayer 1H-MoS₂ with Re in place of one Mo.", "series": ["Metals through monolayer 1H-MoS₂ with Re in place of one Mo (the metal changes)", "Cs through openings in monolayer 1H-MoS₂ (the opening changes)"], "method": "Plane-wave PAW DFT in our DFT code, with a smooth cutoff about 450 eV, Gaussian smearing of 0.01 eV, a dipole correction and a search for lower electronic states at each minimum and top. Structures, and every value that names no other method, are from r²SCAN+rVV10 on Γ alone, at its own lattice constant. The values of HSE06+rVV10, rev-vdW-DF2, RPBE are single points at those structures, and not their own minima or saddles. HSE06's rVV10 has our DFT code's own fitted damping. RPBE has no dispersion. Each value under energies includes the change that r²SCAN+rVV10 gave on a Γ-centred 3×3 k-mesh. The periodic cell is neutral, with one guest, and the sheet free-standing, with no substrate, metal film or field. Energies are static, with no zero-point or thermal terms, and with collinear spin and no spin–orbit coupling.", "search": "The learned potential PET-MAD-S 1.6 proposed the structures: it dropped the atom on up to ten spots of each face (or of one, where they're alike) and put it at 16 random places in the sheet, all within 2.4 Å of the defect's middle, and relaxed 1 way through, of which 1 had its minima relaxed in DFT. The minima and tops given here were then relaxed in r²SCAN+rVV10, with every atom free and the cell fixed, the tops by a climbing elastic band. The atom was also dropped into the widest channel in r²SCAN+rVV10 itself. The path is the lowest over all those hops, which may be joined through copies by symmetry. Hops that looked far lower than the highest weren't climbed. No path was tried on which the atom stays behind in place of one of the sheet's, so a lower route may exist.", "lab_check": "The barriers are unchecked, as we found no measured one for a metal's passage through a known opening. Against related measurements, mostly on supported sheets or bulk crystals, r²SCAN+rVV10 missed two of our marks. Taking a top under the free atom's energy plus 0.3 eV as passable, it gave 4 of 5 reported outcomes (3 of them inferred with DFT's help), but not the only one that was blocked, Au at bilayer silica. For K on graphene it gave a binding 46% (0.46 eV) stronger, and a height just over 7% lower, than those on graphite, against marks of 25% and 7%. It met our marks on 6 bond lengths in graphene's holes (1.2% off on average; 4 are EXAFS fits of N-doped carbon powders) and on adatoms' sites and magnetism (5 of 6 right, but not Co's site).", "known_errors": "The search can miss a lower path or minimum. A second one, with other random starts and twice the effort, moved 5 of 58 random cases' barriers by over 0.1 eV: one down by 0.4 eV (53%), and four up by 8 to 14%. Another learned potential led DFT to a barrier over 0.1 eV lower in 2 of 27 (by 4 to 5%), and to such a deeper minimum in 1 of 28 (by 7% of its binding). Cells about twice as large moved 10 barriers by 0.05 eV on average (1.5% of their mean, but 45% of the smallest), and their binding energies by up to 7%, though the cases that depend most on the k-mesh weren't among them. In 4 cases VASP, on the same structures, differed by up to 0.02 eV in the barrier (at most 8%) and up to 0.13 eV in the binding energy (29% of that one).", "definitions": "A minimum counts if the guest has pulled none of the sheet's atoms from its place and lies within 3.2 Å of the defect's axis, or else only where no other was found. A landing is the lowest such one that an atom dropped from that side relaxed into, which can lie within the sheet, or at which the proposed paths stopped at over 2.1 Å from the middle on that side, if the way from there has the same top. A barrier is the path's top over that landing, so it leaves out the energy to get away again afterwards. The binding energy is the free atom's and the empty sheet's, less that of the deepest minimum that counts, which needn't lie on the path. A height is over the sheet's middle plane, as that lies about the atom. The solid metal is bcc Cs.", "empty_sheet": {"cell": "Mo26S54Re1", "unstrained_lattice_constant_A": 3.172, "faces_are_alike": true, "widest_straight_channel_radius_to_the_nuclei_A": 1.83, "cell_moment_muB": {"r²SCAN+rVV10": 1.0, "HSE06+rVV10": 1.0, "rev-vdW-DF2": 1.0, "RPBE": 1.0}, "about_the_moments": "On the finer k-mesh r²SCAN+rVV10 gives the cell 0.78 μB, so these moments, and the splitting of any levels, come partly from the coarser one.", "highest_filled_and_lowest_empty_level_from_the_upper_vacuum_eV": {"r²SCAN+rVV10": [-4.59, -4.41], "HSE06+rVV10": [-4.72, -4.29]}, "about": "This is the lowest form that was found from starts near the plain cut. One whose atoms have hopped to other sites could be lower.", "largest_move_as_the_opening_relaxed_A": 0.03}, "free_atom_moment_muB": {"r²SCAN+rVV10": 1.0, "HSE06+rVV10": 1.0, "rev-vdW-DF2": 1.0, "RPBE": 1.0}, "outcome": "In r²SCAN+rVV10 the cell's moment is 0 μB at the upper landing and 2 at the top, so the barrier assumes that the spin changes freely on the way.", "energies": {"barrier_from_above_eV": {"r²SCAN+rVV10": 13.47, "HSE06+rVV10": 12.6, "rev-vdW-DF2": 12.89, "RPBE": 13.59}, "binding_energy_eV": {"r²SCAN+rVV10": 2.19, "HSE06+rVV10": 2.21, "rev-vdW-DF2": 1.87, "RPBE": 1.4}, "top_over_the_free_atom_eV": {"r²SCAN+rVV10": 11.34, "HSE06+rVV10": 10.46, "rev-vdW-DF2": 11.06, "RPBE": 12.23}, "top_over_the_deepest_minimum_eV": {"r²SCAN+rVV10": 13.53, "HSE06+rVV10": 12.67, "rev-vdW-DF2": 12.93, "RPBE": 13.63}, "deepest_minimum_over_the_solid_metal_eV": {"r²SCAN+rVV10": -1.41}, "top_over_the_solid_metal_eV": {"r²SCAN+rVV10": 12.12}, "deepest_minimum_over_an_adatom_on_the_perfect_sheet_eV": {"r²SCAN+rVV10": -0.01, "HSE06+rVV10": -0.03, "rev-vdW-DF2": -0.02, "RPBE": -0.02}, "top_over_an_adatom_on_the_perfect_sheet_eV": {"r²SCAN+rVV10": 13.52, "HSE06+rVV10": 12.64, "rev-vdW-DF2": 12.91, "RPBE": 13.61}}, "agreement": {"barrier_from_above": "The 4 functionals span 0.99 eV (7% of r²SCAN+rVV10's value), and agree on the sign.", "binding_energy": "The 4 functionals span 0.81 eV (37% of r²SCAN+rVV10's value), and agree on the sign.", "top_over_the_free_atom": "The 4 functionals span 1.77 eV (16% of r²SCAN+rVV10's value), and agree on the sign."}, "rates": {"about": "log₁₀ of the passages a second of an atom at the upper landing, by Arrhenius's law with an assumed, and not calculated, attempt frequency of 10¹³ per second. It leaves out getting away on the far side, and the atom's leaving by easier ways.", "at_100_C": {"r²SCAN+rVV10": -168.9, "HSE06+rVV10": -157.2, "rev-vdW-DF2": -161.1, "RPBE": -170.5, "spread_in_decades": 13.4}, "at_400_C": {"r²SCAN+rVV10": -87.8, "HSE06+rVV10": -81.3, "rev-vdW-DF2": -83.5, "RPBE": -88.7, "spread_in_decades": 7.4}}, "landing_from_above": {"height_A": 4.42, "nearest_neighbours_A": {"S": [3.43, 3.43, 3.43]}, "guest_hirshfeld_moment_muB": 0.0, "guest_bader_charge_e": 0.91, "largest_move_of_a_sheet_atom_A": 0.03, "cell_moment_muB": {"r²SCAN+rVV10": 0.0, "HSE06+rVV10": 0.0, "rev-vdW-DF2": 0.0, "RPBE": 0.0}, "about_the_moments": "On the finer k-mesh r²SCAN+rVV10 gives the cell 0.22 μB, so these moments, and the splitting of any levels, come partly from the coarser one.", "highest_filled_and_lowest_empty_level_from_the_upper_vacuum_eV": {"r²SCAN+rVV10": [-3.22, -3.05], "HSE06+rVV10": [-3.36, -2.92]}}, "deepest_minimum": {"height_A": 4.39, "nearest_neighbours_A": {"S": [3.41, 3.41, 3.41]}, "guest_hirshfeld_moment_muB": 0.0, "guest_bader_charge_e": 0.91, "largest_move_of_a_sheet_atom_A": 0.06, "cell_moment_muB": {"r²SCAN+rVV10": 0.0, "HSE06+rVV10": 0.0, "rev-vdW-DF2": 0.0, "RPBE": 0.0}, "about_the_moments": "On the finer k-mesh r²SCAN+rVV10 gives the cell 1.57 μB, so these moments, and the splitting of any levels, come partly from the coarser one.", "highest_filled_and_lowest_empty_level_from_the_upper_vacuum_eV": {"r²SCAN+rVV10": [-3.25, -3.06], "HSE06+rVV10": [-3.4, -2.94]}}, "top_of_the_path": {"height_A": 0.0, "nearest_neighbours_A": {"Re": [2.46], "S": [2.73, 2.73, 3.09, 3.09, 3.09, 3.09, 3.58], "Mo": [2.88, 2.88, 3.39, 3.4]}, "guest_hirshfeld_moment_muB": 0.09, "guest_bader_charge_e": 0.61, "sheet_bonds_opened": ["Mo–Re from 3.18 to 5.11 Å", "Re–S from 2.38 to 4.82 Å", "Re–S from 2.38 to 4.82 Å", "Mo–Re from 3.18 to 5.11 Å"], "sheet_bonds_made": ["Re–S from 3.99 to 2.41 Å", "Re–S from 3.99 to 2.41 Å"], "largest_move_of_a_sheet_atom_A": 1.72, "cell_moment_muB": {"r²SCAN+rVV10": 2.0, "HSE06+rVV10": 2.0, "rev-vdW-DF2": 2.0, "RPBE": 2.0}, "highest_filled_and_lowest_empty_level_from_the_upper_vacuum_eV": {"r²SCAN+rVV10": [-5.22, -4.96], "HSE06+rVV10": [-5.58, -4.96]}, "energy_of_bending_the_sheet_alone_eV": 9.24}, "path": {"about": "From above to below, in r²SCAN+rVV10, without the finer mesh. Energies count from the landing from above, and the images' include the smearing's entropy.", "steps": [{"minimum_eV": 0.0, "height_A": 4.42, "nearest_neighbours_A": {"S": [3.43, 3.43, 3.43]}}, {"hop": "climbed", "top_eV": 13.62, "images_height_A": [4.42, 3.78, 2.74, 1.31, 0.0, -1.36, -2.61, -3.78, -4.42], "images_eV": [0.0, 2.32, 7.74, 11.87, 13.62, 11.75, 8.27, 2.2, 0.0], "images_cell_moment_muB": [0.0, 0.0, 0.0, 0.0, 2.0, 0.0, 0.0, 2.0, 0.0]}, {"minimum_eV": 0.0, "height_A": -4.42, "nearest_neighbours_A": {"S": [3.43, 3.43, 3.43]}}], "crosses_this_far_from_the_axis_A": 0.7}, "structures": {"about": "Cartesian positions in Å, from r²SCAN+rVV10, of the guest and of 24 of the sheet's atoms about its way.", "cell": [[14.276, 8.242, 0.0], [-14.276, 8.242, 0.0], [0.0, 0.0, 17.0]], "empty": ["Mo 3.18 0.01 0.00", "S 4.76 -0.91 1.56", "S 4.76 -0.91 -1.56", "S -3.18 1.84 1.56", "S -3.18 1.84 -1.56", "Re 0.00 0.00 0.00", "S 1.57 -0.91 1.54", "S 1.57 -0.91 -1.54", "Mo -1.60 2.75 0.00", "S 0.00 1.81 1.54", "S 0.00 1.81 -1.54", "Mo 1.60 2.75 0.00", "S 3.18 1.84 1.56", "S 3.18 1.84 -1.56", "Mo -1.58 -2.76 0.00", "S 0.00 -3.67 1.56", "S 0.00 -3.67 -1.56", "Mo 1.58 -2.76 0.00", "S 3.17 -3.66 1.56", "S 3.17 -3.66 -1.56", "S -3.17 -3.66 1.56", "Mo -3.18 0.01 0.00", "S -1.57 -0.91 1.54", "S -1.57 -0.91 -1.54"], "landing_from_above": ["Cs 0.00 0.00 4.41", "Mo 3.20 0.02 0.00", "S 4.77 -0.92 1.55", "S 4.77 -0.92 -1.56", "S -3.18 1.84 1.56", "S -3.19 1.84 -1.56", "Re 0.00 0.00 0.00", "S 1.59 -0.92 1.51", "S 1.58 -0.91 -1.53", "Mo -1.62 2.76 0.00", "S 0.00 1.83 1.51", "S 0.00 1.82 -1.53", "Mo 1.61 2.76 0.00", "S 3.18 1.84 1.56", "S 3.19 1.84 -1.56", "Mo -1.59 -2.78 0.00", "S 0.00 -3.68 1.56", "S 0.00 -3.68 -1.56", "Mo 1.59 -2.78 0.00", "S 3.18 -3.67 1.55", "S 3.18 -3.67 -1.56", "S -3.18 -3.67 1.55", "Mo -3.20 0.02 0.00", "S -1.59 -0.92 1.51", "S -1.58 -0.91 -1.53"], "deepest_minimum": ["Cs -1.59 -2.69 4.39", "Mo 3.19 0.01 0.00", "S 4.77 -0.92 1.55", "S 4.76 -0.91 -1.55", "S -3.18 1.84 1.55", "S -3.18 1.84 -1.56", "Re 0.05 0.02 0.00", "S 1.59 -0.91 1.54", "S 1.59 -0.91 -1.54", "Mo -1.60 2.76 0.00", "S 0.00 1.83 1.53", "S 0.00 1.83 -1.54", "Mo 1.60 2.75 0.00", "S 3.18 1.84 1.56", "S 3.18 1.84 -1.56", "Mo -1.59 -2.77 0.00", "S 0.02 -3.68 1.54", "S 0.00 -3.67 -1.55", "Mo 1.60 -2.75 0.00", "S 3.18 -3.67 1.55", "S 3.18 -3.67 -1.55", "S -3.19 -3.67 1.54", "Mo -3.21 0.02 0.00", "S -1.56 -0.88 1.50", "S -1.56 -0.90 -1.52"], "top_of_the_path": ["Cs 0.64 -0.37 0.00", "Mo 3.51 -0.19 0.00", "S 5.06 -1.04 1.57", "S 5.06 -1.04 -1.57", "S -3.12 1.80 1.50", "S -3.12 1.80 -1.50", "Re -1.49 0.86 0.00", "S 2.36 -1.36 1.87", "S 2.36 -1.36 -1.87", "Mo -1.64 3.32 0.00", "S -0.14 2.18 1.54", "S -0.14 2.18 -1.54", "Mo 1.57 2.89 0.00", "S 3.11 1.73 1.51", "S 3.11 1.73 -1.51", "Mo -1.72 -2.81 0.00", "S 0.06 -3.56 1.51", "S 0.06 -3.56 -1.51", "Mo 1.92 -2.95 0.00", "S 3.43 -3.86 1.57", "S 3.43 -3.86 -1.57", "S -3.27 -3.70 1.57", "Mo -3.70 -0.24 0.00", "S -1.96 -0.97 1.54", "S -1.96 -0.97 -1.54"]}, "run_times": ["relaxation with r²SCAN+rVV10 in our DFT code (3 atoms): 6 s on 8 vCPUs (AMD EPYC).", "starting structures, relaxed by the learned potential PET-MAD-S 1.6 (81 atoms): 41 s on 4 vCPUs (AMD EPYC).", "r²SCAN+rVV10 relaxations in our DFT code, with searches for lower electronic states, 11 runs (81 to 82 atoms): 72 to 948 s each on 16 vCPUs (AMD EPYC, AMD EPYC 9755, Intel Xeon).", "a search for resting places and paths, by the learned potential PET-MAD-S 1.6 (82 atoms): 805 s on 8 vCPUs (AMD EPYC).", "r²SCAN+rVV10 climbing elastic band in our DFT code, with a search for lower electronic states at its top (82 atoms): 7,088 s on 16 vCPUs (Intel Xeon).", "single points in our DFT code, with searches for lower electronic states, by r²SCAN+rVV10, rev-vdW-DF2, RPBE, 5 runs (1 to 82 atoms): 65 to 4,880 s each on 16 vCPUs (AMD EPYC, AMD EPYC 9755).", "HSE06+rVV10 single point in our DFT code, started from r²SCAN+rVV10's, with searches for lower electronic states, 3 runs (82 atoms): 41 to 84 s each on one H100.", "single points in our DFT code, with searches for lower electronic states, by r²SCAN+rVV10 (81 atoms): 208 s on 16 vCPUs (AMD EPYC 9755).", "HSE06+rVV10 single point in our DFT code, started from r²SCAN+rVV10's, with searches for lower electronic states, 2 runs (1 to 81 atoms): 26 to 29 s each on one H200.", "r²SCAN+rVV10 relaxation of the solid metal in our DFT code (1 atoms): 25 s on 8 vCPUs (Intel Xeon)."]}